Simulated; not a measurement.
{"formula": "BaGaSbS4", "space_group": "P2_1/m", "property": "lattice thermal conductivity", "of": {"temperature_K": 300}, "method": {"name": "harmonic phonons by finite displacements in r²SCAN+rVV10", "program": "Our DFT code for the forces and phonopy 4.13 for the interpolation, with our own scripts for the force constants and sums", "known_error": "In our tests of r²SCAN, 11 of 136 crystals with a measured structure had an imaginary mode, and in 7 crystals whose lowest mode was at 20i to 73i cm⁻¹, VASP's lay within 9 cm⁻¹ of it."}, "notes": ["Wavevectors q are in the reciprocal axes of the conventional cell.", "The values leave out spin–orbit coupling.", "The remaining notes are on the crystal's structure and ground state.", "The gap in r²SCAN+rVV10 is typically 20 to 30% too narrow, by our tests."], "caution": "Some of these results are doubtful; see the notes after them.", "values": {"conductivity_W_per_m_K": null}, "structure": {"cell": {"a": 7.023, "b": 6.743, "c": 8.337, "beta": 107.85}, "sites": [["Ba", "2e", 0.2403, 0.25, 0.4664], ["Ga", "2e", 0.7606, 0.25, 0.816], ["Sb", "2e", 0.275, 0.25, 0.0073], ["S", "2e", 0.884, 0.25, 0.603], ["S", "2e", 0.9622, 0.25, 0.0889], ["S", "4f", 0.46, 0.0084, 0.222]], "relaxed_in": "r²SCAN+rVV10", "starting_structure": "a calculated one from the Alexandria database"}, "ground_state": {"method": "r²SCAN+rVV10", "program": "our DFT code", "energy_above_hull_meV_per_atom": 82, "magnetic_order": "none"}, "notes_on_the_results": {"notes": ["No conductivity was calculated, since the Boltzmann equation needs every phonon to be real.", "There are imaginary modes at 1 of the 8 wavevectors that were calculated. The lowest calculated mode is 29i cm⁻¹ at q = (1/2, 0, 1/2). It has 42% of its kinetic energy on Ba and 42% on S. S moves furthest. So the crystal would distort at 0 K, unless zero-point motion prevents it. Heat can make such a structure stable, which harmonic phonons can't show."]}, "run_times": {"this_property": ["Our DFT code, r²SCAN+rVV10 single point, 110 runs: from 7 s (14 atoms, 96 k-points) to 65 s (28 atoms, 48 k-points) on 16 vCPUs, summing to 64 min.", "Our DFT code, r²SCAN DFPT permittivity and Born charges with their ground state (14 atoms, 40 k-points, further k-points of its own for the field's response): 89 s on 16 vCPUs (Intel Xeon).", "phonopy, phonon spectrum and thermal properties from given force constants (14 atoms): 4 s on 4 vCPUs (AMD EPYC).", "phonopy, phonon density of states from given force constants (14 atoms): 2 s on 4 vCPUs (AMD EPYC).", "Together these used 17 vCPU-hours."]}}